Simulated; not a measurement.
{"formula": "VBO4", "space_group": "I-4", "property": "shifts of the vibrations at Γ with pressure", "method": {"name": "harmonic modes at Γ, from force constants by perturbation theory in r²SCAN, in cells with 2% less and more volume, with the shape and atoms relaxed", "program": "The DFT code, with our own scripts for the modes and their slopes", "known_error": "In our tests on 14 insulators without moments, half of 62 measured slopes, all under 10 cm⁻¹ per GPa, were met within 0.4, and nine in ten within 1.1."}, "notes": ["A Grüneisen parameter is −d ln ν/d ln V, and a slope is that times the frequency over the bulk modulus, both at zero pressure and 0 K.", "In our tests, two codes' Grüneisen parameters differed by up to 0.15 for lines above 170 cm⁻¹, and mostly by up to 0.4 for those from 90 to 150, and none under 90 was compared. For a line near 90 cm⁻¹ that pressure softens fast, they were −5.9 and −4.4.", "Polar modes are taken at their transverse frequencies.", "Wavevectors q are in the reciprocal axes of the conventional cell.", "The remaining notes are on the crystal's structure and ground state.", "In our tests on thirteen oxides of pentavalent V, the gap in r²SCAN was from 13% narrower than the measured one to 30% wider, and more often wider."], "caution": "Some of these results are doubtful; see the notes after them.", "structure": {"cell": {"a": 4.823, "c": 7.226}, "sites": [["V", "2a", 0, 0, 0], ["B", "2c", 0, 0.5, 0.25], ["O", "8g", 0.0997, 0.2727, 0.1342]], "relaxed_in": "r²SCAN", "starting_structure": "a calculated one from the Materials Project"}, "values": {"highest_mode_slope_cm-1_per_GPa": -15.5, "highest_mode_gruneisen_parameter": -0.25, "least_gruneisen_parameter_of_modes_from_50_cm-1": -0.25, "modes": [{"frequency_cm-1": 117, "symmetry": "E", "allowed_in": "Raman and infrared", "gruneisen_parameter": 3.0, "slope_cm-1_per_GPa": 20.8, "kinetic_energy_and_motion": "O 98%; turns BO₄ groups"}, {"frequency_cm-1": 337, "symmetry": "A", "allowed_in": "Raman", "gruneisen_parameter": 2.97, "slope_cm-1_per_GPa": 58.6, "kinetic_energy_and_motion": "O 100%; turns BO₄ groups"}, {"frequency_cm-1": 393, "symmetry": "A", "allowed_in": "Raman", "gruneisen_parameter": 0.15, "slope_cm-1_per_GPa": 3.4, "kinetic_energy_and_motion": "O 100%; bends BO₄ groups"}, {"frequency_cm-1": 407, "symmetry": "B", "allowed_in": "Raman and infrared", "gruneisen_parameter": -0.02, "slope_cm-1_per_GPa": -0.4, "kinetic_energy_and_motion": "O 82%; bends BO₄ groups"}, {"frequency_cm-1": 453, "symmetry": "E", "allowed_in": "Raman and infrared", "gruneisen_parameter": 0.08, "slope_cm-1_per_GPa": 2.1, "kinetic_energy_and_motion": "O 61%, V 31%"}, {"frequency_cm-1": 461, "symmetry": "B", "allowed_in": "Raman and infrared", "gruneisen_parameter": 0.24, "slope_cm-1_per_GPa": 6.5, "kinetic_energy_and_motion": "O 76%, V 19%; bends BO₄ groups"}, {"frequency_cm-1": 794, "symmetry": "E", "allowed_in": "Raman and infrared", "gruneisen_parameter": 0.32, "slope_cm-1_per_GPa": 14.7, "kinetic_energy_and_motion": "B 69%, O 30%; stretches B–O antisymmetrically"}, {"frequency_cm-1": 796, "symmetry": "B", "allowed_in": "Raman and infrared", "gruneisen_parameter": 0.38, "slope_cm-1_per_GPa": 17.7, "kinetic_energy_and_motion": "B 76%, O 23%; stretches B–O antisymmetrically"}, {"frequency_cm-1": 855, "symmetry": "E", "allowed_in": "Raman and infrared", "gruneisen_parameter": 0.0, "slope_cm-1_per_GPa": -0.1, "kinetic_energy_and_motion": "O 60%, V 25%; stretches V–O"}, {"frequency_cm-1": 861, "symmetry": "B", "allowed_in": "Raman and infrared", "gruneisen_parameter": -0.04, "slope_cm-1_per_GPa": -2.3, "kinetic_energy_and_motion": "O 68%, V 25%; stretches V–O"}, {"frequency_cm-1": 1068, "symmetry": "A", "allowed_in": "Raman", "gruneisen_parameter": -0.25, "slope_cm-1_per_GPa": -15.5, "kinetic_energy_and_motion": "O 100%; stretches B–O symmetrically"}], "bulk_modulus_GPa": 17, "percent_change_of_axes_for_1_percent_of_volume": {"a": 0.47, "c": 0.05}}, "ground_state": {"method": "r²SCAN", "program": "dft", "energy_above_hull_meV_per_atom": 17, "magnetic_order": "none"}, "notes_on_the_results": {"notes": ["Its harmonic spectrum, by frozen waves, leaves it unsettled whether any mode is imaginary. The lowest came out at 14i cm⁻¹ at the zone-boundary point q = (0, 0, 1).", "The remaining notes are on the crystal's structure and ground state.", "Learned potentials relaxed some other structures of this formula and put them higher, and DFT didn't calculate them, so one may still be lower."]}, "run_times": {"this_property": ["r²SCAN relaxation in a fixed cell, 3 runs (6 atoms, 432 k-points): from 9 s (1 step) to 54 s (5 steps) on 4 vCPUs (AMD EPYC), summing to 84 s.", "r²SCAN relaxation in a fixed cell, 2 runs (6 atoms, 432 k-points): 10 s (1 step) and 15 s (4 steps) on 4 vCPUs (AMD EPYC).", "r²SCAN DFPT Γ-point phonons with their ground state, 2 runs (6 atoms, 5×5×5 k-mesh): 9 s each on 4 vCPUs (AMD EPYC).", "r²SCAN DFPT Γ-point phonons with their ground state (6 atoms, 5×5×5 k-mesh): 12 s on 16 vCPUs (Intel Xeon).", "Together these used 12 vCPU-minutes."]}}